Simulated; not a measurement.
{"series": "The resistivity of foreign atoms on the Sc site of Al3Sc", "what_changes": "the foreign element", "about": "These values are gathered from the members' own records, and the series may have further members that aren't given here. A pair of members is compared in the methods that have both. The methods disagree on it if two put it in opposite orders, each by more than any stated margin, and it's otherwise too close to tell if one is within that margin. Signs are counted likewise. A percentage is null where the mean size is within the margin. Agreement between methods doesn't show that they're right.", "quantities": [{"quantity": "the added resistivity in the dilute limit, in µΩ·cm per at.%, as a mean over directions", "methods_and_checks": ["The cold residual resistivity of a lone relaxed defect, by plane-wave PAW DFT, with no spin–orbit coupling. This method passed its lab check on elemental metals. The main method differed from the measured residual resistivities of 67 solutes and vacancies, in 12 elemental metals, by 30% on average, where our limit for passing is 35%. The 6 vacancies were off by a factor of 1.6 on average (5 too high), and the 12 solutes in cobalt by a factor of 1.6 on average (11 too low). The worst was a magnetic solute, too low by a factor of 4.9 in r²SCAN, but within a quarter in three other functionals. The main method differed from 6 less certain values, among them Ru's only two, by a factor of 2.3 on average. We found no measurement for Rh, Ir or a compound."], "members": [{"member": "H in a hole 2.0 Å from a vacancy on the Sc site", "r²SCAN": 12.9, "PBEsol": 12.9, "RPBE": 12.5, "LAK": 12.7}, {"member": "B beside a vacancy on the Sc site", "r²SCAN": 21.1, "PBEsol": 20.8, "RPBE": 20.6, "LAK": 21.5}, {"member": "C beside a vacancy on the Sc site", "note": "In r²SCAN it lies 0.2 eV above two separate defects, C between the sites and a vacancy on the Sc site, so it's probably only metastable against parting into those.", "r²SCAN": 21.4, "PBEsol": 21.3, "RPBE": 21.6, "LAK": 21.3}, {"member": "N bound to a vacancy on the Sc site", "r²SCAN": 24.2, "PBEsol": 24.0, "RPBE": 24.3, "LAK": 24.0}, {"member": "O bound to a vacancy on the Sc site", "r²SCAN": 26.0, "PBEsol": 26.0, "RPBE": 25.3, "LAK": 26.0}, {"member": "F bound to a vacancy on the Sc site", "r²SCAN": 22.2, "PBEsol": 22.3, "RPBE": 21.6, "LAK": 22.1}, {"member": "Mg", "r²SCAN": 7.26, "PBEsol": 7.82, "RPBE": 7.57, "LAK": 7.05}, {"member": "Si", "note": "In r²SCAN it lies 0.4 eV above two separate defects, Si on the Al site and Al on the Sc site, so it's probably only metastable against parting into those.", "r²SCAN": 10.9, "PBEsol": 10.6, "RPBE": 10.6, "LAK": 10.9}, {"member": "P bound to a vacancy on the Sc site", "r²SCAN": 15.9, "PBEsol": 15.7, "RPBE": 16.2, "LAK": 16.0}, {"member": "S bound to a vacancy on the Sc site", "r²SCAN": 21.5, "PBEsol": 21.3, "RPBE": 21.9, "LAK": 21.5}, {"member": "Cl", "r²SCAN": 11.2, "PBEsol": 10.7, "RPBE": 10.9, "LAK": 11.9}, {"member": "Ar", "r²SCAN": 9.39, "PBEsol": 8.99, "RPBE": 9.09, "LAK": 9.71}, {"member": "Ti", "note": "Its final runs have a smearing of 0.03 eV, in place of our usual 0.1, unless this note says otherwise.", "r²SCAN": 2.39, "PBEsol": 2.29, "RPBE": 2.4, "LAK": 2.39}, {"member": "Cr", "r²SCAN": 13.8, "PBEsol": 14.0, "RPBE": 13.8}, {"member": "Mn", "r²SCAN": 12.7, "PBEsol": 15.2, "RPBE": 13.9}, {"member": "Fe", "r²SCAN": 17.2, "PBEsol": 21.5, "RPBE": 19.6}, {"member": "Co bound to a vacancy on the Sc site", "note": "It has a moment only in r²SCAN, and r²SCAN tends to overstate metals' moments.", "r²SCAN": 26.0, "PBEsol": 26.6, "RPBE": 25.9}, {"member": "Ni bound to a vacancy on the Sc site", "r²SCAN": 19.3, "PBEsol": 19.8, "RPBE": 19.1, "LAK": 19.1}, {"member": "Cu", "r²SCAN": 17.7, "PBEsol": 19.1, "RPBE": 18.6, "LAK": 16.7}, {"member": "Zn", "r²SCAN": 19.7, "PBEsol": 20.0, "RPBE": 18.7, "LAK": 18.2}, {"member": "Ga", "note": "In r²SCAN it lies 0.2 eV above two separate defects, Ga on the Al site and Al on the Sc site, so it's probably only metastable against parting into those.", "r²SCAN": 13.6, "PBEsol": 13.2, "RPBE": 12.3, "LAK": 13.9}, {"member": "Ge", "note": "In r²SCAN it lies 0.4 eV above two separate defects, Ge on the Al site and Al on the Sc site, so it's probably only metastable against parting into those.", "r²SCAN": 12.1, "PBEsol": 11.8, "RPBE": 11.6, "LAK": 11.9}, {"member": "Zr", "r²SCAN": 1.68, "PBEsol": 1.62, "RPBE": 1.67, "LAK": 1.69}, {"member": "Nb", "r²SCAN": 6.67, "PBEsol": 6.4, "RPBE": 6.68, "LAK": 6.76}, {"member": "Mo", "r²SCAN": 14.3, "PBEsol": 13.8, "RPBE": 14.4, "LAK": 14.5}, {"member": "Ru", "r²SCAN": 30.9, "PBEsol": 30.8, "RPBE": 30.6, "LAK": 30.5}, {"member": "Rh bound to a vacancy on the Sc site", "r²SCAN": 27.7, "PBEsol": 27.7, "RPBE": 26.8, "LAK": 27.5}, {"member": "Pd", "r²SCAN": 22.3, "PBEsol": 22.6, "RPBE": 21.5, "LAK": 21.9}, {"member": "Ag", "r²SCAN": 19.9, "PBEsol": 20.9, "RPBE": 19.7, "LAK": 18.7}, {"member": "In", "note": "In r²SCAN it lies 0.5 eV above two separate defects, In on the Al site and Al on the Sc site, so it's probably only metastable against parting into those.", "r²SCAN": 16.3, "PBEsol": 15.6, "RPBE": 14.0, "LAK": 16.0}, {"member": "Sb", "note": "In r²SCAN it lies 0.7 eV above two separate defects, Sb on the Al site and Al on the Sc site, so it's probably only metastable against parting into those.", "r²SCAN": 10.9, "PBEsol": 10.8, "RPBE": 10.8, "LAK": 10.3}, {"member": "Hf", "r²SCAN": 1.3, "PBEsol": 1.27, "RPBE": 1.28, "LAK": 1.24}, {"member": "Ta", "r²SCAN": 5.72, "PBEsol": 5.54, "RPBE": 5.76, "LAK": 5.6}, {"member": "W", "r²SCAN": 12.9, "PBEsol": 12.6, "RPBE": 13.2, "LAK": 12.9}, {"member": "Re", "r²SCAN": 21.8, "PBEsol": 21.7, "RPBE": 22.7, "LAK": 21.8}, {"member": "Ir bound to a vacancy on the Sc site", "r²SCAN": 29.9, "PBEsol": 30.1, "RPBE": 29.6, "LAK": 29.8}], "agreement": {"margin": 0.1, "PBEsol against r²SCAN": {"on_each_member's_sign": {"agree": 36, "disagree": 0}, "on_each_pair's_order": {"agree": 608, "disagree": 13, "too_close_to_tell": 9}, "mean_difference": 0.184, "mean_absolute_difference_as_percent_of_the_mean_size": 3.0, "mean_absolute_difference_in_changes_between_members_as_percent_of_their_mean_size": 8.6}, "RPBE against r²SCAN": {"on_each_member's_sign": {"agree": 36, "disagree": 0}, "on_each_pair's_order": {"agree": 603, "disagree": 15, "too_close_to_tell": 12}, "mean_difference": -0.11, "mean_absolute_difference_as_percent_of_the_mean_size": 3.2, "mean_absolute_difference_in_changes_between_members_as_percent_of_their_mean_size": 8.8}, "LAK against r²SCAN": {"on_each_member's_sign": {"agree": 32, "disagree": 0}, "on_each_pair's_order": {"agree": 485, "disagree": 3, "too_close_to_tell": 8}, "mean_difference": -0.155, "mean_absolute_difference_as_percent_of_the_mean_size": 1.8, "mean_absolute_difference_in_changes_between_members_as_percent_of_their_mean_size": 4.8}}}]}